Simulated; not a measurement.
{"formula": "MgNi4B4", "space_group": "P4_2/n", "property": "relaxed structure and formation energy", "method": {"name": "r²SCAN", "program": "dft", "known_error": "On alloys and other crystals with few anions or none in our tests, it missed measured formation enthalpies by 0.05 eV per atom and volumes by 1.5% on average. Its competing phases and elements may have used any of our builds. Put on one zero, their energies agreed within 0.13 meV per atom in nine of ten, but about one magnetic run in fifty ended in another state."}, "notes": ["A learned potential took the relaxation's first steps, and DFT finished it. No distortion of lower symmetry was looked for, except any that an order of spins or orbitals brings, so the crystal may be unstable against one.", "The hull is built from a list of measured and predicted phases of these elements, in the same method. Most of those were relaxed by a learned potential and then loosely by DFT, which in a few left the potential's cell as it was.", "In our tests the cohesive energies of 22 transition metals missed by 0.4 eV per atom on average, and a compound carries its elements' errors in proportion.", "The states at the Fermi level are averaged over about 0.1 eV.", "The formation energy is relative to hcp Mg, ferromagnetic fcc Ni and α-rhombohedral B.", "Our list of phases has no other structure of this formula, so none was compared."], "structure": {"origin_choice": 2, "cell": {"a": 6.719, "c": 3.927}, "sites": [["Mg", "2a", 0.25, 0.25, 0.25], ["Ni", "8g", 0.1171, 0.6208, 0.1276], ["B", "8g", 0.066, 0.9256, 0.1351]], "relaxed_in": "r²SCAN", "before_relaxation": {"source": "a guess, made by putting other elements into a known structure and scaling its cell", "space_group": "P4_2/n", "origin_choice": 2, "cell": {"a": 6.973, "c": 3.761}, "sites": [["Mg", "2a", 0.25, 0.25, 0.25], ["Ni", "8g", 0.1093, 0.6367, 0.1391], ["B", "8g", 0.0506, 0.9191, 0.1419]]}}, "values": {"formation_energy_eV_per_atom": -0.223, "energy_above_hull_meV_per_atom": 102, "cohesive_energy_eV_per_atom": 5.23, "band_gap_eV": 0.0, "states_at_fermi_level_per_eV_per_atom": 0.47, "unenhanced_sommerfeld_coefficient_mJ_per_K2_per_mol_of_atoms": 1.12, "density_g_per_cm3": 5.66, "volume_Å3_per_atom": 9.85, "magnetic_order": "none", "dimensions_of_bonding": 3, "is_polar": false, "nearest_neighbours_Å": {"B–B": 1.71, "Ni–B": 1.99, "Mg–B": 2.55}, "neighbours": {"Mg": "8 B (4 at 2.55 and 4 at 2.86 Å) and 8 Ni (4 at 2.69 and 4 at 3.01 Å) [4 more B at 3.43 Å]", "Ni": "5 B at 1.99 to 2.15 Å, 6 Ni (1 at 2.47, 1 at 2.49 and 4 at 2.64 Å) and 2 Mg at 2.69 and 3.01 Å", "B": "1 B at 1.71 Å, 5 Ni at 1.99 to 2.15 Å and 2 Mg at 2.55 and 2.86 Å"}, "shortest_distances_of_other_pairs_Å": {"Mg–Mg": 3.93}, "lowest_mixture_of_other_formulas": [{"formula": "MgNi3B2", "space_group": "P6_422", "share_of_atoms": 0.552, "formation_energy_eV_per_atom": -0.393, "structure_is_from": "the Materials Project"}, {"formula": "Ni4B3", "space_group": "Pnma", "share_of_atoms": 0.295, "formation_energy_eV_per_atom": -0.283, "structure_is_from": "the Materials Project"}, {"formula": "MgB7", "space_group": "Imma", "share_of_atoms": 0.153, "formation_energy_eV_per_atom": -0.16, "structure_is_from": "the Materials Project"}], "energy_above_that_mixture_meV_per_atom": 102}, "notes_on_the_results": {"notes": ["No lower state came from starting with parallel or opposed spins."]}, "run_times": {"relaxation_and_ground_state": ["The learned potential PET-OMat, first guess at the structure, which DFT may not use (18 atoms): 7 s on 4 vCPUs (AMD EPYC).", "r²SCAN single point, 3 runs (18 atoms): from 15 s (180 k-points, light settings) to 20 s (48 k-points, spin-polarised) on 4 vCPUs (Intel Xeon), summing to 52 s.", "r²SCAN single point, 10 runs: from 4 s to 18 s (both of those: 18 atoms, 180 k-points, spin-polarised, light settings) on 16 vCPUs, summing to 99 s.", "r²SCAN relaxation (18 atoms, 216 k-points, 6 steps): 6 s on 16 vCPUs (AMD EPYC).", "r²SCAN single point with band energies (18 atoms, 224 k-points, bands at 176 k-points): 21 s on 16 vCPUs (Intel Xeon).", "Together these used 38 vCPU-minutes."]}}